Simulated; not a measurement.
{"formula": "MgAl2O4", "space_group": "R3m", "property": "electric field gradients and quadrupole couplings", "method": {"name": "r²SCAN", "program": "dft", "known_error": "In our tests on 74 crystals, 83 quadrupole couplings of various elements lay typically 10% from the measured ones, and within 25% four times in five, though small ones can be far off."}, "notes": ["The gradients are for atoms at rest. Vzz is the tensor's principal value of largest size. A coupling is the size of eQVzz/h, for the isotope's tabulated quadrupole moment Q (Stone, IAEA, INDC(NDS)-0833, 2021). A site's number counts its element's sites in the structure's order.", "The remaining notes are on the crystal's structure and ground state.", "The gap in r²SCAN is typically 20 to 30% too narrow, by our tests."], "values": {"sites": {"Mg1": {"Vzz_1e21_V_per_m2": 0.41, "asymmetry": 0.0, "isotope": "25Mg", "quadrupole_coupling_size_MHz": 1.99, "highest_NQR_line_MHz": 0.598}, "Mg2": {"Vzz_1e21_V_per_m2": 0.57, "asymmetry": 0.0, "isotope": "25Mg", "quadrupole_coupling_size_MHz": 2.76, "highest_NQR_line_MHz": 0.827}, "Mg3": {"Vzz_1e21_V_per_m2": 0.173, "asymmetry": 0.0, "isotope": "25Mg", "quadrupole_coupling_size_MHz": 0.833, "highest_NQR_line_MHz": 0.25}, "Mg4": {"Vzz_1e21_V_per_m2": -0.15, "asymmetry": 0.0, "isotope": "25Mg", "quadrupole_coupling_size_MHz": 0.724, "highest_NQR_line_MHz": 0.217}, "Mg5": {"Vzz_1e21_V_per_m2": -0.55, "asymmetry": 0.0, "isotope": "25Mg", "quadrupole_coupling_size_MHz": 2.62, "highest_NQR_line_MHz": 0.787}, "Mg6": {"Vzz_1e21_V_per_m2": 0.42, "asymmetry": 0.0, "isotope": "25Mg", "quadrupole_coupling_size_MHz": 2.0, "highest_NQR_line_MHz": 0.6}, "Mg7": {"Vzz_1e21_V_per_m2": -0.21, "asymmetry": 0.0, "isotope": "25Mg", "quadrupole_coupling_size_MHz": 1.02, "highest_NQR_line_MHz": 0.306}, "Mg8": {"Vzz_1e21_V_per_m2": -0.017, "asymmetry": 0.0, "isotope": "25Mg", "quadrupole_coupling_size_MHz": 0.082, "highest_NQR_line_MHz": 0.025}, "Al1": {"Vzz_1e21_V_per_m2": -0.86, "asymmetry": 0.0, "Vzz_axis": "along c", "isotope": "27Al", "quadrupole_coupling_size_MHz": 3.06, "highest_NQR_line_MHz": 0.918}, "Al2": {"Vzz_1e21_V_per_m2": -0.98, "asymmetry": 0.0, "Vzz_axis": "along c", "isotope": "27Al", "quadrupole_coupling_size_MHz": 3.47, "highest_NQR_line_MHz": 1.04}, "Al3": {"Vzz_1e21_V_per_m2": -0.85, "asymmetry": 0.0, "Vzz_axis": "along c (towards a neighbouring O)", "isotope": "27Al", "quadrupole_coupling_size_MHz": 3.0, "highest_NQR_line_MHz": 0.901}, "Al4": {"Vzz_1e21_V_per_m2": -0.91, "asymmetry": 0.0, "Vzz_axis": "along c", "isotope": "27Al", "quadrupole_coupling_size_MHz": 3.21, "highest_NQR_line_MHz": 0.963}, "Al5": {"Vzz_1e21_V_per_m2": -0.85, "asymmetry": 0.16, "Vzz_axis": "at 23° to its shortest bond (to O)", "isotope": "27Al", "quadrupole_coupling_size_MHz": 3.02, "highest_NQR_line_MHz": 0.901}, "Al6": {"Vzz_1e21_V_per_m2": 1.93, "asymmetry": 0.25, "Vzz_axis": "towards a neighbouring O", "isotope": "27Al", "quadrupole_coupling_size_MHz": 6.85, "highest_NQR_line_MHz": 2.03}, "Al7": {"Vzz_1e21_V_per_m2": -0.89, "asymmetry": 0.0, "Vzz_axis": "at 49° to its shortest bond (to O)", "isotope": "27Al", "quadrupole_coupling_size_MHz": 3.14, "highest_NQR_line_MHz": 0.943}, "Al8": {"Vzz_1e21_V_per_m2": -0.89, "asymmetry": 0.11, "Vzz_axis": "at 49° to its shortest bond (to O)", "isotope": "27Al", "quadrupole_coupling_size_MHz": 3.16, "highest_NQR_line_MHz": 0.945}, "O1": {"Vzz_1e21_V_per_m2": -1.38, "asymmetry": 0.0, "isotope": "17O", "quadrupole_coupling_size_MHz": 0.854, "highest_NQR_line_MHz": 0.256}, "O2": {"Vzz_1e21_V_per_m2": -1.62, "asymmetry": 0.0, "isotope": "17O", "quadrupole_coupling_size_MHz": 1.0, "highest_NQR_line_MHz": 0.301}, "O3": {"Vzz_1e21_V_per_m2": -1.48, "asymmetry": 0.0, "isotope": "17O", "quadrupole_coupling_size_MHz": 0.915, "highest_NQR_line_MHz": 0.274}, "O4": {"Vzz_1e21_V_per_m2": -1.13, "asymmetry": 0.0, "isotope": "17O", "quadrupole_coupling_size_MHz": 0.701, "highest_NQR_line_MHz": 0.21}, "O5": {"Vzz_1e21_V_per_m2": -1.63, "asymmetry": 0.0, "isotope": "17O", "quadrupole_coupling_size_MHz": 1.01, "highest_NQR_line_MHz": 0.303}, "O6": {"Vzz_1e21_V_per_m2": 3.45, "asymmetry": 0.0, "isotope": "17O", "quadrupole_coupling_size_MHz": 2.14, "highest_NQR_line_MHz": 0.641}, "O7": {"Vzz_1e21_V_per_m2": -1.54, "asymmetry": 0.0, "isotope": "17O", "quadrupole_coupling_size_MHz": 0.953, "highest_NQR_line_MHz": 0.286}, "O8": {"Vzz_1e21_V_per_m2": -1.34, "asymmetry": 0.0, "isotope": "17O", "quadrupole_coupling_size_MHz": 0.832, "highest_NQR_line_MHz": 0.25}, "O9": {"Vzz_1e21_V_per_m2": -1.61, "asymmetry": 0.31, "isotope": "17O", "quadrupole_coupling_size_MHz": 0.998, "highest_NQR_line_MHz": 0.294}, "O10": {"Vzz_1e21_V_per_m2": -1.57, "asymmetry": 0.12, "isotope": "17O", "quadrupole_coupling_size_MHz": 0.972, "highest_NQR_line_MHz": 0.291}, "O11": {"Vzz_1e21_V_per_m2": -1.39, "asymmetry": 0.06, "isotope": "17O", "quadrupole_coupling_size_MHz": 0.863, "highest_NQR_line_MHz": 0.259}, "O12": {"Vzz_1e21_V_per_m2": -3.78, "asymmetry": 0.74, "isotope": "17O", "quadrupole_coupling_size_MHz": 2.34, "highest_NQR_line_MHz": 0.647}, "O13": {"Vzz_1e21_V_per_m2": -2.88, "asymmetry": 0.59, "isotope": "17O", "quadrupole_coupling_size_MHz": 1.78, "highest_NQR_line_MHz": 0.504}, "O14": {"Vzz_1e21_V_per_m2": -1.75, "asymmetry": 0.06, "isotope": "17O", "quadrupole_coupling_size_MHz": 1.08, "highest_NQR_line_MHz": 0.324}, "O15": {"Vzz_1e21_V_per_m2": -1.65, "asymmetry": 0.05, "isotope": "17O", "quadrupole_coupling_size_MHz": 1.02, "highest_NQR_line_MHz": 0.306}, "O16": {"Vzz_1e21_V_per_m2": -1.51, "asymmetry": 0.25, "isotope": "17O", "quadrupole_coupling_size_MHz": 0.936, "highest_NQR_line_MHz": 0.277}}}, "structure": {"cell": {"a": 5.714, "c": 56.018}, "sites": [["Mg", "3a", 0, 0, 0], ["Mg", "3a", 0, 0, 0.0605], ["Mg", "3a", 0, 0, 0.2493], ["Mg", "3a", 0, 0, 0.3112], ["Mg", "3a", 0, 0, 0.4044], ["Mg", "3a", 0, 0, 0.4989], ["Mg", "3a", 0, 0, 0.5618], ["Mg", "3a", 0, 0, 0.8117], ["Al", "3a", 0, 0, 0.1558], ["Al", "3a", 0, 0, 0.6554], ["Al", "3a", 0, 0, 0.7496], ["Al", "3a", 0, 0, 0.9056], ["Al", "9b", 0.1645, 0.8355, 0.1139], ["Al", "9b", 0.164, 0.836, 0.3634], ["Al", "9b", 0.1664, 0.8336, 0.8639], ["Al", "9b", 0.1666, 0.8334, 0.6139], ["O", "3a", 0, 0, 0.0961], ["O", "3a", 0, 0, 0.2145], ["O", "3a", 0, 0, 0.3453], ["O", "3a", 0, 0, 0.4635], ["O", "3a", 0, 0, 0.5962], ["O", "3a", 0, 0, 0.7174], ["O", "3a", 0, 0, 0.8463], ["O", "3a", 0, 0, 0.9648], ["O", "9b", 0.146, 0.854, 0.6774], ["O", "9b", 0.1484, 0.8516, 0.9274], ["O", "9b", 0.149, 0.851, 0.1774], ["O", "9b", 0.1631, 0.8369, 0.4282], ["O", "9b", 0.1795, 0.8205, 0.0481], ["O", "9b", 0.1849, 0.8151, 0.2999], ["O", "9b", 0.1848, 0.8152, 0.5501], ["O", "9b", 0.1857, 0.8143, 0.8004]], "relaxed_in": "r²SCAN", "starting_structure": "a calculated one from the Materials Project"}, "ground_state": {"method": "r²SCAN", "program": "dft", "energy_above_hull_meV_per_atom": 7, "magnetic_order": "none"}, "notes_on_the_results": {"notes": ["By Löwdin's projections, Al2's p orbital along the axis of Vzz holds 0.42 electrons, and the two across it 0.44 each on average; Al4's p orbital along the axis of Vzz holds 0.42 electrons, and the two across it 0.44 each on average; Al6's p orbital along the axis of Vzz holds 0.42 electrons, and the two across it 0.44 each on average. These counts move charge from anions to cations, so they compare only between sites with like neighbours, and to about 0.03 electron. In our tests an imbalance of under 0.2 electron followed the gradient poorly.", "The remaining notes are on the crystal's structure and ground state.", "The crystal lies 7 meV per atom above another structure of this formula, a measured one (COD 9005807) in space group Fd-3m."]}, "run_times": {"this_property": ["r²SCAN single point with electric field gradients (56 atoms, 100 k-points): 21 s on 16 vCPUs (AMD EPYC).", "r²SCAN single point (56 atoms, 100 k-points): 30 s on 16 vCPUs (AMD EPYC).", "Together these used 14 vCPU-minutes."]}}